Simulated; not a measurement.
{"formula": "CdSeO4·H2O", "space_group": "P2_1/c", "property": "relaxed structure and formation energy", "method": {"name": "r²SCAN", "program": "dft", "known_error": "On oxides and halides in our tests, it missed measured formation enthalpies by 0.07 eV per atom and volumes by 1% on average. Its competing phases and elements may have used one too. Put on one zero, their energies agreed within 0.13 meV per atom in nine of ten, but about one magnetic run in fifty ended in another state."}, "notes": ["The hull is built from a list of measured and predicted phases of these elements, in the same method. Most of those were relaxed by a learned potential and then loosely by DFT, which in a few left the potential's cell as it was.", "The formation energy leaves out zero-point energy, which matters with so much hydrogen.", "A label such as H1 counts that element's sites, in the structure's order.", "The formation energy is relative to hcp Cd, H₂ molecules, trigonal Se and O₂ molecules.", "Our list of phases has no other structure of this formula, so none was compared.", "The gap in r²SCAN is typically 20 to 30% too narrow, by our tests."], "values": {"formation_energy_eV_per_atom": -1.026, "energy_above_hull_meV_per_atom": 0, "cohesive_energy_eV_per_atom": 3.52, "band_gap_eV": 3.43, "gap_is_direct": true, "least_direct_gap_eV": 3.43, "density_g_per_cm3": 4.35, "volume_Å3_per_atom": 11.61, "magnetic_order": "none", "dimensions_of_bonding": 3, "is_polar": false, "nearest_neighbours_Å": {"H–O": 0.99, "Se–O": 1.63, "Cd–O": 2.25}, "neighbours": {"Cd": "7 O (6 at 2.25 to 2.43 and 1 at 2.91 Å)", "H1": "1 O at 0.99 Å, facing 1 O at 1.76 Å (O–H···O 171°)", "H2": "1 O at 0.99 Å, facing 1 O at 1.72 Å (O–H···O 168°)", "Se": "4 O (1 at 1.63, 1 at 1.65 and 2 at 1.66 Å) [SeO₄ tetrahedron, angles 104 to 114°]", "O1, O4 and O5": "1 Se at 1.63 to 1.66 Å and 1 Cd at 2.25 to 2.33 Å (Se–O–Cd 111 to 136°)", "O2": "1 Se at 1.65 Å and 2 Cd at 2.26 and 2.91 Å", "O3": "2 H at 0.99 Å (104° apart) and 2 Cd at 2.36 and 2.43 Å (Cd–O–Cd 119°)"}, "lowest_mixture_of_other_formulas": [{"formula": "CdSeO4", "space_group": "Cmcm", "share_of_atoms": 0.667, "formation_energy_eV_per_atom": -0.992, "structure_is_from": "the Materials Project"}, {"formula": "H2O", "space_group": "Cmc2_1", "share_of_atoms": 0.333, "formation_energy_eV_per_atom": -1.045, "structure_is_from": "the Materials Project"}], "energy_above_that_mixture_meV_per_atom": -16}, "measured": ["Measured at an unlisted temperature: a = 7.679 Å, b = 7.723 Å, c = 8.207 Å and β = 120.96° (Stålhandske, Acta Crystallographica B 37, 2055, 1981; COD 2107182). The relaxed volume is 0.1% larger. In the measured cell, the relaxed fractional coordinates put every atom but H within 0.05 Å of its measured place, and every H within 0.30 Å. A measured place of H is often rough, above all where it was found with X-rays, which hardly see H and put it too near the atom that it is bonded to.", "Measured on CdSeO4(H2O)1 (phase not stated): formation enthalpy -225.2 kcal/mol, or -1.085 eV/atom (298 K).", "Measured on CdSeO4(H2O) (phase not stated): formation enthalpy -943.05 kJ/mol (298.15 K, solution calorimetry).", "Measured: volume 11.59 Å³/atom (diffraction)."], "structure": {"cell": {"a": 7.69, "b": 7.693, "c": 8.229, "beta": 120.88}, "sites": [["Cd", "4e", 0.208, 0.237, 0.2586], ["H", "4e", 0.1998, -0.0119, 0.5156], ["H", "4e", 0.4159, 0.0703, 0.6157], ["Se", "4e", 0.2627, 0.6161, 0.5174], ["O", "4e", 0.1092, 0.7246, 1.0012], ["O", "4e", 0.1174, 0.0105, 0.8358], ["O", "4e", 0.2704, 0.101, 0.5406], ["O", "4e", 0.343, 0.5065, 0.7169], ["O", "4e", 0.4576, 0.6958, 0.5142]], "relaxed_in": "r²SCAN", "before_relaxation": {"source": "a measured one from the Crystallography Open Database", "space_group": "P2_1/c", "cell": {"a": 7.679, "b": 7.723, "c": 8.207, "beta": 120.96}, "sites": [["Cd", "4e", 0.211, 0.2381, 0.2582], ["H", "4e", 0.212, 0.024, 0.516], ["H", "4e", 0.404, 0.086, 0.613], ["Se", "4e", 0.261, 0.6149, 0.5157], ["O", "4e", 0.1056, 0.7293, 0.999], ["O", "4e", 0.1209, 0.0105, 0.8326], ["O", "4e", 0.27, 0.101, 0.5378], ["O", "4e", 0.341, 0.5054, 0.7136], ["O", "4e", 0.4554, 0.697, 0.5158]]}}, "notes_on_the_results": {"notes": ["DFT reaches this structure both by itself and after a learned potential has taken the relaxation's first steps. No distortion of lower symmetry was looked for, except any that an order of spins or orbitals brings, so the crystal may be unstable against one.", "Through its 7 O, Cd shares an edge with 1 Se, and corners with 4 Cd and 3 Se. Through its 4 O, Se shares an edge with 1 Cd, and corners with 3 Cd.", "The relaxed crystal is itself among the listed phases, one from the Materials Project, and the Materials Project or the COD lists a sample in its space group.", "No moments survive from a start with parallel spins.", "The band gap is direct, at Γ."]}, "run_times": {"relaxation_and_ground_state": ["The learned potential PET-MAD, first guess at the structure, which DFT may not use (36 atoms): 17 s on 4 vCPUs (AMD EPYC).", "r²SCAN single point, 3 runs (36 atoms): from 11 s (3×3×3 k-mesh, spin-polarised) to 16 s (90 k-points) on 16 vCPUs (AMD EPYC), summing to 41 s.", "r²SCAN relaxation, 2 runs (36 atoms): 11 s (3×3×3 k-mesh, 5 steps) and 15 s (16 k-points, 8 steps) on 16 vCPUs (AMD EPYC).", "r²SCAN single point with band energies, 2 runs (36 atoms, 3×3×3 k-mesh): 10 s (bands at 5 k-points) and 13 s (bands at 46 k-points) on 16 vCPUs (AMD EPYC).", "Together these used 25 vCPU-minutes."]}}